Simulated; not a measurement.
{"formula": "Y2(CO3)2(C2O4)·2H2O", "space_group": "Cmcm", "property": "second-order optical susceptibility", "method": {"name": "the symmetry of the structure as r²SCAN+rVV10 relaxed it, within 0.03 Å", "program": "dft", "known_error": "It is exact for that structure, but the relaxation can lose a weak distortion, and can't find one that the starting structure's symmetry forbids."}, "notes": ["The remaining notes are on the crystal's structure and ground state.", "The gap in r²SCAN+rVV10 is typically 20 to 30% too narrow, by our tests."], "structure": {"cell": {"a": 14.932, "b": 7.771, "c": 9.49}, "sites": [["Y", "8e", 0.2076, 0, 0], ["H", "16h", 0.1001, 0.3954, 0.0042], ["C", "8f", 0, 0.099, 0.0069], ["C", "8g", 0.2241, 0.8071, 0.25], ["O", "8e", 0.3638, 0, 0], ["O", "8g", 0.1784, 0.9485, 0.25], ["O", "16h", 0.075, 0.171, 0.0118], ["O", "16h", 0.2468, 0.2548, 0.6309]], "relaxed_in": "r²SCAN+rVV10", "starting_structure": "a calculated one from the Materials Project"}, "values": {"powder_d_pm_per_V": 0.0, "largest_d_with_pump_and_harmonic_polarised_alike_pm_per_V": 0.0}, "ground_state": {"method": "r²SCAN+rVV10", "program": "dft", "energy_above_hull_meV_per_atom": 4, "magnetic_order": "none"}, "notes_on_the_results": {"notes": ["It is zero, since the crystal has an inversion centre.", "The remaining notes are on the crystal's structure and ground state.", "The crystal's relaxation began in space group C222_1 with 44 atoms in the primitive cell, and ended within 0.03 Å of the higher symmetry of space group Cmcm."]}}